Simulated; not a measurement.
{"formula": "ZrRh3B", "space_group": "Pm-3m", "property": "relaxed structure and formation energy", "method": {"name": "r²SCAN", "program": "dft", "known_error": "On alloys and other crystals with few anions or none in our tests, it missed measured formation enthalpies by 0.05 eV per atom and volumes by 1.5% on average."}, "notes": ["A learned potential took the relaxation's first steps, and DFT finished it. No distortion of lower symmetry was looked for, except any that an order of spins or orbitals brings, so the crystal may be unstable against one.", "The hull is built from a list of measured and predicted phases of these elements, in the same method. Most of those were relaxed by a learned potential and then loosely by DFT, which in a few left the potential's cell as it was.", "In our tests the cohesive energies of 22 transition metals missed by 0.4 eV per atom on average, and a compound carries its elements' errors in proportion.", "The formation energy is relative to ω-Zr (lower in r²SCAN than its usual form), fcc Rh and α-rhombohedral B.", "Our list of phases has no other structure of this formula, so none was compared."], "caution": "Some of these results are doubtful; see the notes after them.", "structure": {"cell": {"a": 4.11}, "sites": [["Zr", "1a", 0, 0, 0], ["Rh", "3c", 0, 0.5, 0.5], ["B", "1b", 0.5, 0.5, 0.5]], "relaxed_in": "r²SCAN", "before_relaxation": {"source": "a calculated one from the Materials Project", "space_group": "Pm-3m", "cell": {"a": 4.113}, "sites": [["Zr", "1a", 0, 0, 0], ["Rh", "3c", 0, 0.5, 0.5], ["B", "1b", 0.5, 0.5, 0.5]]}}, "values": {"formation_energy_eV_per_atom": -0.799, "energy_above_hull_meV_per_atom": 36, "cohesive_energy_eV_per_atom": 6.44, "band_gap_eV": 0.0, "states_at_fermi_level_per_eV_per_atom": 0.017, "unenhanced_sommerfeld_coefficient_mJ_per_K2_per_mol_of_atoms": 0.04, "density_g_per_cm3": 9.82, "volume_Å3_per_atom": 13.89, "magnetic_order": "none", "dimensions_of_bonding": 3, "is_polar": false, "nearest_neighbours_Å": {"Rh–B": 2.06, "Zr–Rh": 2.91}, "neighbours": {"Zr": "12 Rh at 2.91 Å [cuboctahedron]", "Rh": "2 B at 2.06 Å (180° apart), 4 Zr at 2.91 Å and 8 Rh at 2.91 Å", "B": "6 Rh at 2.06 Å [BRh₆ octahedron]"}, "lowest_mixture_of_other_formulas": [{"formula": "Zr2Rh6B", "space_group": "Fm-3m", "share_of_atoms": 0.8, "formation_energy_eV_per_atom": -0.882, "structure_is_by_analogy": true}, {"formula": "RhB", "space_group": "P6_3/mmc", "share_of_atoms": 0.133, "formation_energy_eV_per_atom": -0.435, "structure_is_from": "the Materials Project"}, {"formula": "ZrB2", "space_group": "P6/mmm", "share_of_atoms": 0.067, "formation_energy_eV_per_atom": -1.063, "structure_is_from": "the Materials Project"}], "energy_above_that_mixture_meV_per_atom": 36}, "notes_on_the_results": {"notes": ["The states at the Fermi level are averaged over about 0.1 eV. The mesh of k-points doesn't resolve so few, so they and the Sommerfeld coefficient are only rough.", "The relaxed crystal is itself among the listed phases, one from the Materials Project, and the Materials Project or the COD lists a sample in its space group.", "No lower state came from starting with parallel spins.", "It has no gap, as the valence and conduction bands overlap, by at least 0.51 eV."]}, "run_times": {"relaxation_and_ground_state": ["r²SCAN single point, 5 runs (5 atoms): from 4 s (1,372 k-points) to 23 s (500 k-points, spin-polarised, light settings) on 4 vCPUs (Intel Xeon), summing to 53 s.", "r²SCAN relaxation (5 atoms, 9×9×9 k-mesh, 4 steps): 29 s on 4 vCPUs (Intel Xeon).", "r²SCAN single point with band energies, 3 runs (5 atoms, 686 k-points): from 4 s (bands at 4 k-points) to 32 s (bands at 385 k-points) on 4 vCPUs (Intel Xeon), summing to 44 s.", "Together these used 8.4 vCPU-minutes."]}}